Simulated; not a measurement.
{"formula": "Ba3SrZn2W2O12", "space_group": "R3m", "property": "band gap", "method": {"name": "HSE06, without phonons or spin–orbit coupling, but for the values that name the coupling", "program": "dft"}, "notes": ["Whether the gap is direct is left open, since the calculated cell is nearly 2 copies of a smaller one, whose bands it folds together.", "The change that spin–orbit coupling makes to the gap is from HSE06 made self-consistent with it."], "structure": {"cell": {"a": 5.716, "c": 27.984}, "sites": [["Ba", "3a", 0, 0, 0], ["Ba", "3a", 0, 0, 0.2499], ["Ba", "3a", 0, 0, 0.4997], ["Sr", "3a", 0, 0, 0.7498], ["Zn", "3a", 0, 0, 0.1246], ["Zn", "3a", 0, 0, 0.6251], ["W", "3a", 0, 0, 0.3756], ["W", "3a", 0, 0, 0.8739], ["O", "9b", 0.1576, 0.8424, 0.8339], ["O", "9b", 0.1599, 0.8401, 0.3362], ["O", "9b", 0.1745, 0.8255, 0.0816], ["O", "9b", 0.1748, 0.8252, 0.5806]], "relaxed_in": "r²SCAN", "starting_structure": "a calculated one from the Materials Project"}, "values": {"band_gap_eV": 4.51, "gap_type": null, "least_direct_gap_eV": null, "band_gap_with_spin_orbit_eV": 4.44}, "ground_state": {"method": "r²SCAN", "program": "dft", "energy_above_hull_meV_per_atom": 6, "band_gap_eV": 3.4, "band_gap_with_spin_orbit_eV": 3.31, "magnetic_order": "none"}, "notes_on_the_results": {"on_the_method": {"known_error": "In our tests on 35 oxides of early transition metals to which it gave over 4 eV, HSE06's gap was always wider than the measured one, mostly an edge of absorption, by 1.0 eV on average."}}, "run_times": {"this_property": ["HSE06 single point with band energies (20 atoms, 25 k-points, bands at 5 k-points): 40 s on 16 vCPUs (AMD EPYC).", "HSE06 single point (20 atoms, 16 k-points): 15 s on 16 vCPUs (AMD EPYC).", "HSE06+SOC single point (20 atoms, 16 k-points): 68 s on 16 vCPUs (AMD EPYC).", "Together these used 33 vCPU-minutes."]}}